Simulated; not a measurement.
{"formula": "Na2Zn3(SeO3)4", "space_group": "C2/c", "property": "an insulator's quasiparticle gap, as photoemission measures it", "method": {"name": "G₀W₀, starting from the crystal as relaxed in r²SCAN", "program": "dft", "settings": {"start": "PBE"}, "as_run": ["G₀W₀ from PBE, by the DFT code, on the structure that r²SCAN relaxed in the DFT code, with the screening's full dependence on frequency and without spin–orbit coupling or phonons. G₀W₀'s gap includes the effect of the self-energy's off-diagonal terms."], "by_quantity": ["band gap, least direct gap: G₀W₀ from PBE"], "in_general": "One step of many-body perturbation theory corrects a starting functional's band edges for screened exchange and correlation. Excitons, phonons and spin–orbit coupling, which usually lower absorption edges, are left out. Started from r²SCAN it averaged 0.1 eV above 24 simple solids' measured gaps, and started from HSE06 0.3, scattering by 0.2. Those tests extrapolated the basis, where this calculation takes the DFT code's correction for it, and their errors needn't hold where compact d or f levels form a band edge. None of these tests had the self-energy's off-diagonal terms. The DFT code calculates the quasiparticle levels. Our own scripts extrapolate them in k-points, apply the DFT code's correction for the incomplete basis and the effect of its off-diagonal terms, interpolate the corrections onto the crystal's denser bands, and for heavy atoms may estimate spin–orbit coupling from its effect in r²SCAN.", "caveats": ["One step of GW depends on its start. From PBE it usually leaves gaps too narrow, most with shallow filled d levels, or where it more than doubles PBE's gap."]}, "caution": "Some of these results are doubtful; see the notes after them.", "structure": {"cell": {"a": 12.209, "b": 6.704, "c": 14.573, "beta": 90.2}, "sites": [["Na", "8f", 0.1266, 0.1345, 0.465], ["Zn", "4e", 0, 0.2315, 0.25], ["Zn", "8f", 0.0075, 0.3122, 0.868], ["Se", "8f", 0.1403, 0.33, 0.0682], ["Se", "8f", 0.1813, 0.1014, 0.7313], ["O", "8f", 0.0301, 0.4009, 0.14], ["O", "8f", 0.0679, 0.2107, 0.9845], ["O", "8f", 0.0982, 0.0879, 0.6368], ["O", "8f", 0.1274, 0.3088, 0.7808], ["O", "8f", 0.1283, 0.0892, 0.2964], ["O", "8f", 0.1752, 0.4515, 0.524]], "relaxed_in": "r²SCAN", "starting_structure": "a measured one from the Crystallography Open Database"}, "values": {"band_gap_by_G₀W₀_from_PBE_in_eV": 6.17, "least_direct_gap_by_G₀W₀_from_PBE_in_eV": 6.23, "excess_of_the_least_direct_gap_over_the_band_gap_by_G₀W₀_from_PBE_in_eV": 0.07}, "notes_on_the_results": {"notes": ["G₀W₀ from PBE, by the DFT code, on the structure that r²SCAN relaxed in the DFT code, with the screening's full dependence on frequency and without spin–orbit coupling or phonons. G₀W₀'s gap includes the effect of the self-energy's off-diagonal terms.", "Band gap by G₀W₀: 6.17 eV, indirect, from the zone-boundary point k = (1, 0, 0) to Γ. The least direct gap is 6.23 eV, at the zone-boundary point k = (1, 0, 0). Here k is in the reciprocal axes of the conventional cell.", "In PBE, G₀W₀'s two edge states lie 3.74 eV apart. With bare exact exchange in place of PBE's exchange and correlation they would lie 12.7 eV apart, so screening and the bands' mixing together take back 6.5 eV. The quasiparticles' weights Z are 0.77 at the top and 0.81 at the bottom.", "Convergence: 12 k-points, with the screening and the empty bands cut off at 100 eV, give an unconverged 5.85 eV between the two states that form the edges once the basis is corrected, but before the bands mix. Extrapolating the mesh, from 4 and 12 points, changes that by 0.00 eV. The DFT code's own correction for the incomplete basis, taken from two further runs on that finer mesh, one without it and one with it and with the program's own choice of bands and screening cutoff, changes it by +0.35 eV. The self-energy's off-diagonal terms, which let the bands mix, are from one more run on that mesh, and change the gap by −0.02 eV. The numerical error is about ±0.25 eV, mostly from the basis. That error's share from the basis isn't measured for this crystal, but is taken as 40% of the correction, and at least 0.25 eV. That of the mixing isn't estimated, and is left out.", "Where PBE mixes Zn's filled 3d levels into the valence top, the off-diagonal terms can undo part of that and raise the top, though no second code has checked by how much. The weights Z, the gaps between the same states and any remark on the bands' order are for the states before they mix. The compact d levels of Zn converge very slowly with the basis in GW, so where they form a band edge, the gap rests on the DFT code's correction for that basis, and may be off by a few tenths of an eV. But its accuracy isn't established for Zn, where the error may be larger. Spin–orbit coupling changes r²SCAN's gap by under 0.02 eV.", "The self-energy's off-diagonal terms, which G₀W₀ usually leaves out, are included here. They change its band gap by −0.02 eV, and that figure may be off by an amount that isn't measured for this crystal."], "on_the_method": {"caveats": ["Where PBE mixes Zn's filled 3d levels into the valence top, the off-diagonal terms can undo part of that and raise the top, though no second code has checked by how much. The weights Z, the gaps between the same states and any remark on the bands' order are for the states before they mix. The compact d levels of Zn converge very slowly with the basis in GW, so where they form a band edge, the gap rests on the DFT code's correction for that basis, and may be off by a few tenths of an eV. But its accuracy isn't established for Zn, where the error may be larger.", "The self-energy's off-diagonal terms, which G₀W₀ usually leaves out, are included here. They change its band gap by −0.02 eV, and that figure may be off by an amount that isn't measured for this crystal.", "The numerical error is about ±0.25 eV, mostly from the basis. That error's share from the basis isn't measured for this crystal, but is taken as 40% of the correction, and at least 0.25 eV. That of the mixing isn't estimated, and is left out."], "uncertainty_of_the_calculation": {"band gap": "0.25 eV"}}}, "run_times": {"this_calculation": ["G₀W₀@PBE quasiparticle energies with their ground state (42 atoms, 4 k-points, 1,544 bands, 100 eV screening cutoff): 7.7 min on 16 vCPUs (AMD EPYC).", "G₀W₀@PBE quasiparticle energies with their ground state (42 atoms, 12 k-points, 1,544 bands, 100 eV screening cutoff): 13 min on 60 vCPUs (AMD EPYC).", "G₀W₀@PBE quasiparticle energies without the basis correction, with their ground state (42 atoms, 12 k-points, 1,544 bands, 100 eV screening cutoff): 2.6 min on 16 vCPUs (Intel Xeon).", "G₀W₀@PBE quasiparticle energies with the basis correction, with their ground state (42 atoms, 12 k-points, 973 bands, 100 eV screening cutoff): 2.2 min on 16 vCPUs (Intel Xeon).", "G₀W₀@PBE quasiparticle energies with the basis correction and off-diagonal terms, with their ground state (42 atoms, 12 k-points, 973 bands, 100 eV screening cutoff): 4.7 min on 16 vCPUs (Intel Xeon).", "r²SCAN single point with band energies, 2 runs (42 atoms, 16 k-points, bands at 3 k-points): 11 to 26 s each on 16 vCPUs (Intel Xeon).", "r²SCAN+SOC single point with band energies (42 atoms, 16 k-points, with a search for the band edges over many further k-points): 3.0 min on 16 vCPUs (Intel Xeon).", "Together these used 19 vCPU-hours."]}}